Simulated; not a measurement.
{"formula": "FeF3", "space_group": "P6/mmm", "property": "electric field gradients and quadrupole couplings", "method": {"name": "r²SCAN+U (U = 2.5 eV on Fe)", "program": "dft", "known_error": "In our tests on 74 crystals, none a known magnet or with a U, 83 quadrupole couplings lay typically 10% from the measured ones, but small ones can be far off, and in four salts with nearly degenerate d orbitals Fe's Mössbauer splittings were mostly 1.6 to 3 times too large."}, "notes": ["The gradients are for atoms at rest. Vzz is the tensor's principal value of largest size. A site's number counts its element's sites in the structure's order.", "The remaining notes are on the crystal's structure and ground state.", "In our tests on five chlorides and bromides, the gap in r²SCAN with a U was up to 1.5 eV too narrow. We have tested no fluoride, whose gap may be several eV too narrow.", "r²SCAN+U can choose the wrong magnetic order, or give one to a crystal that really has none."], "caution": "The crystal's structure or ground state is in some doubt; see the notes after the results.", "structure": {"cell": {"a": 7.472, "c": 3.858}, "sites": [["Fe", "3f", 0.5, 0, 0], ["F", "3g", 0.5, 0, 0.5], ["F", "6l", 0.2117, 0.4234, 0]], "relaxed_in": "r²SCAN+U (U = 2.5 eV on Fe)", "starting_structure": "a calculated one from the Open Quantum Materials Database"}, "values": {"sites": {"Fe": {"Vzz_1e21_V_per_m2": -0.71, "asymmetry": 0.66}, "F1": {"Vzz_1e21_V_per_m2": 12.8, "asymmetry": 0.03, "Vzz_axis": "along c (towards a neighbouring Fe)"}, "F2": {"Vzz_1e21_V_per_m2": 11.9, "asymmetry": 0.14, "Vzz_axis": "at right angles to c"}}}, "ground_state": {"method": "r²SCAN+U", "program": "dft", "energy_above_hull_meV_per_atom": 19, "magnetic_order": "antiferromagnetic"}, "notes_on_the_results": {"notes": ["By Löwdin's projections, F1's p orbital along the axis of Vzz holds 1.81 electrons, and the two across it 1.95 each on average; F2's p orbital along the axis of Vzz holds 1.81 electrons, and the two across it 1.95 each on average. These counts move charge from anions to cations, so they compare only between sites with like neighbours, and to about 0.03 electron. In our tests an imbalance of under 0.2 electron followed the gradient poorly.", "The gradients are those of the magnetic state, whose order, uneven filling of the orbitals or slight distortion can give a site a gradient or an asymmetry that the structure's symmetry forbids. Where it makes a site's atoms differ, the largest is given. Vzz runs from +10.8 to +11.9 at F2 and from −0.71 to −0.61 at Fe.", "The remaining notes are on the crystal's structure and ground state.", "The crystal lies 19 meV per atom above another structure of this formula, a measured one (COD 1000476) in space group R-3c.", "A non-collinear magnetic order, of which none was calculated, is likely to be lower."]}, "run_times": {"this_property": ["r²SCAN+U single point with electric field gradients (24 atoms, 5×5×5 k-mesh, spin-polarised): 38 s on 16 vCPUs (Intel Xeon).", "r²SCAN+U single point (24 atoms, 5×5×5 k-mesh, spin-polarised): 44 s on 16 vCPUs (Intel Xeon).", "Together these used 22 vCPU-minutes."]}}